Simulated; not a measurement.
{"material": "amorphous In₆₀Zn₄₀ oxide", "nominal_atomic_percent": {"In": 26.09, "O": 56.52, "Zn": 17.39}, "how_its_cells_were_made": "The learned potential PET-MAD-S 1.6 cooled 6 melts of about 100 atoms (starting temperature 3200 to 3500 K) at 70 to 76 K/ps, with its pressure corrected to DFT's, to 45% of their starting temperature, and then to 300 K in a few ps. VASP, in r²SCAN+rVV10 without spin, then relaxed each glass's atoms and volume at 0 K. Springs kept the hot anions from pairing. So fast a quench leaves more disorder than a real glass has, and the composition may really crystallise or unmix.", "cell": "Number 3 of 6. One cell's values scatter about the glass's.", "atoms_in_the_cell": {"In": 26, "O": 56, "Zn": 17}, "structure": {"method": "A learned potential's quench, last relaxed in r²SCAN+rVV10 by our DFT code.", "cubic_cell_side_angstrom": 10.87, "positions_angstrom": {"In": [[8.01, 3.04, 0.42], [10.55, 1.25, 2.32], [7.31, 10.75, 1.81], [10.33, 2.27, 5.67], [5.12, 3.36, 1.99], [3.0, 0.95, 5.13], [5.42, 5.86, 4.05], [6.07, 0.78, 7.36], [5.3, 1.37, 10.42], [4.99, 6.4, 0.87], [1.83, 9.31, 2.43], [3.05, 8.1, 5.33], [5.97, 8.13, 6.41], [4.22, 5.96, 8.59], [8.44, 10.69, 4.75], [3.55, 9.6, 8.17], [7.68, 5.84, 9.16], [6.76, 8.86, 9.68], [2.3, 6.13, 2.89], [10.68, 4.59, 8.45], [1.66, 7.1, 10.74], [2.1, 3.84, 0.27], [8.12, 7.65, 3.81], [2.64, 2.38, 8.01], [8.89, 0.32, 9.68], [2.25, 4.45, 5.58]], "O": [[6.41, 1.78, 1.32], [8.65, 9.56, 2.92], [6.49, 6.81, 2.49], [9.11, 1.2, 0.85], [1.13, 5.48, 1.19], [0.41, 6.52, 9.2], [0.84, 5.49, 6.71], [7.57, 10.46, 8.19], [3.43, 5.94, 4.81], [7.02, 6.26, 5.35], [3.26, 5.57, 10.38], [5.44, 9.79, 1.66], [3.94, 7.57, 7.27], [0.41, 8.65, 0.83], [7.34, 1.84, 9.64], [9.9, 7.57, 5.25], [1.39, 8.81, 6.6], [0.58, 10.64, 3.46], [10.2, 0.04, 5.94], [6.03, 5.04, 8.18], [4.11, 5.16, 2.35], [7.23, 7.69, 8.02], [8.89, 4.07, 1.99], [6.36, 4.6, 0.62], [2.52, 10.63, 0.94], [1.36, 3.34, 9.29], [9.38, 6.76, 2.39], [3.14, 7.7, 1.5], [8.9, 4.16, 9.71], [5.01, 10.27, 9.72], [1.19, 2.47, 1.67], [6.54, 0.31, 3.95], [2.46, 8.82, 9.7], [4.69, 1.86, 6.01], [2.39, 0.4, 7.38], [10.8, 10.7, 9.2], [3.87, 2.01, 3.37], [5.01, 8.03, 4.52], [0.9, 4.9, 3.89], [10.09, 2.66, 7.65], [1.5, 7.85, 3.89], [8.13, 9.71, 0.11], [9.33, 4.14, 5.1], [4.98, 9.98, 6.73], [6.27, 3.76, 3.79], [5.18, 7.49, 10.02], [1.62, 2.46, 5.77], [8.04, 7.08, 10.75], [3.48, 4.25, 7.31], [3.8, 2.57, 0.5], [3.23, 10.02, 4.18], [9.2, 1.7, 3.92], [4.68, 1.99, 8.57], [7.68, 8.92, 5.51], [7.12, 2.76, 6.7], [9.0, 5.69, 7.49]], "Zn": [[2.83, 1.4, 1.88], [0.17, 9.17, 4.88], [1.13, 10.09, 10.49], [10.48, 5.74, 5.16], [7.85, 5.81, 1.42], [5.11, 9.73, 3.55], [5.69, 1.97, 4.38], [9.37, 8.22, 0.93], [5.32, 3.47, 7.25], [8.2, 3.45, 3.69], [7.8, 4.69, 6.23], [10.48, 5.09, 2.35], [8.27, 2.88, 8.25], [0.53, 10.55, 7.41], [0.94, 7.27, 7.57], [8.73, 7.56, 6.77], [4.04, 9.3, 0.37]]}}, "density": {"method": "The volume that VASP's r²SCAN+rVV10 gave after the learned potential's quench.", "known_error": "It was 4% from the measured density (root mean square) in 45 oxide glasses and dense films.", "g_per_cm3": 6.45}, "thermal_conductivity": {"method": "Calculated by the harmonic theory of Allen and Feldman, in r²SCAN+rVV10 without spin, by our plane-wave PAW DFT code. That relaxed the cell's atoms again at its volume, to 0.003 eV/Å, and found its force constants by perturbation theory, at 500 eV and Γ. They were interpolated to 4×4×4 wavevectors, with the long-ranged forces of the Born charges. A mode's diffusivity sums its couplings to the others by the heat flux, and we gave that sum's delta function a Gaussian's standard deviation of 0.94 meV, which is four spacings of the lower half of the modes. The modes have Bose–Einstein statistics, and the structure is frozen at every temperature. Anharmonicity, the long free paths of sound waves, any electrons' heat and a film's interfaces are left out.", "known_error": "It usually reads low, and it failed its check on films. For about 55 bulk oxide glasses at room temperature, it gave a median 0.8 of the measured value, and 0.65 to 1.1 for eight in ten. About a quarter of those were measured as diffusivities, which we multiplied by our own heat capacities. For 19 oxide and nitride films the median was 0.8 too, but that range was 0.5 to 1.6, and it predicted the changes between one laboratory's films no better than assuming none. In–Zn and In–Ga–Zn oxides read 0.45 to 0.75, and no oxide of Hf or Zr could be checked. Other temperatures are nearly unchecked, and the cold values can be much lower still, as Si₃N₄'s was at 100 K.", "at_300_k_w_per_m_k": 0.797, "along_x_y_and_z_at_300_k_w_per_m_k": [0.781, 0.811, 0.798], "by_temperature_w_per_m_k": {"100 K": 0.458, "150 K": 0.595, "200 K": 0.689, "250 K": 0.753, "300 K": 0.797, "400 K": 0.848, "500 K": 0.876, "600 K": 0.892}}, "dielectric_response": {"method": "Perturbation theory in r²SCAN+rVV10 by our DFT code, on a shifted 2×2×2 mesh, with the ions' part from the harmonic modes at Γ. One soft mode can dominate that part in a cell.", "known_error": "These weren't themselves checked against measurements. In 356 oxide cells both constants were a median 2% above those of a method in VASP, whose static constant erred by about 25% against measured oxides. That one was 1.6 to 1.8 times too high for five of nine films with much La or Zr, and only 0.4 to 0.6 of the four highest measured constants, those of Nb₂O₅, SrTa₂O₆, LaLuO₃ and a bismuth borate.", "electronic_dielectric_constant": 4.56, "static_dielectric_constant": 14.6, "mean_born_charges_e": {"In": 3.22, "O": -2.14, "Zn": 2.13}}, "run_times": ["r²SCAN+rVV10 relaxation, perturbation theory with a field and Allen–Feldman sums in our DFT code (99 atoms): 765 s on 16 vCPUs (AMD EPYC)."]}